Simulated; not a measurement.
{"formula": "K2InI3", "space_group": "Immm", "property": "Bader charges", "method": {"name": "r²SCAN+rVV10, with Bader's analysis of the density", "program": "our DFT code", "known_error": "In our tests on over 100 crystals, our DFT code's and VASP's mean charges of an element differed by 0.01 e in the median, and by about 0.3 e at most, in perchlorates, where our DFT code's match a calculation with all the electrons."}, "notes": ["A Bader charge is not an oxidation state: in a salt it's usually smaller, and in an alloy it also counts how the atoms share the space.", "Our own script averages the atoms' charges, and gives any maximum of the density on a bond between two like atoms of a non-metal or metalloid to those atoms.", "The values leave out spin–orbit coupling.", "The remaining notes are on the crystal's structure and ground state.", "The gap of a halide in r²SCAN+rVV10 is typically 25 to 35% too narrow, by our tests."], "values": {"mean_charges_e": {"K": 0.82, "In": 0.63, "I": -0.76}, "mean_basin_volumes_Å3": {"K": 22.7, "In": 33.3, "I": 58.6}}, "structure": {"cell": {"a": 4.928, "b": 6.961, "c": 14.846}, "sites": [["K", "4i", 0, 0, 0.334], ["In", "2a", 0, 0, 0], ["I", "2d", 0.5, 0, 0.5], ["I", "4j", 0.5, 0, 0.1663]], "relaxed_in": "r²SCAN+rVV10", "starting_structure": "a calculated one from the Alexandria database"}, "ground_state": {"method": "r²SCAN+rVV10", "program": "our DFT code", "energy_above_hull_meV_per_atom": 26, "magnetic_order": "none"}, "run_times": {"this_property": ["Our DFT code, r²SCAN+rVV10 single point with Bader charges (6 atoms, 144 k-points): 37 s on 4 vCPUs (Intel Xeon)."]}}